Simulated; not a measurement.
{"formula": "C15H11CuN11", "space_group": "P-1", "property": "Bader charges", "method": {"name": "r²SCAN+rVV10, with Bader's analysis of the density", "program": "our DFT code", "known_error": "In our tests on over 100 crystals, our DFT code's and VASP's mean charges of an element differed by 0.01 e in the median, and by about 0.3 e at most, in perchlorates, where our DFT code's match a calculation with all the electrons."}, "notes": ["Sites are numbered by element in the order of the structure's list, and are given only where an element's atoms differ by 0.05 e or more.", "A Bader charge is not an oxidation state: in a salt it's usually smaller, and in an alloy it also counts how the atoms share the space.", "Our own script averages the atoms' charges, and gives any maximum of the density on a bond between two like atoms of a non-metal or metalloid to those atoms.", "The remaining notes are on the crystal's structure and ground state.", "r²SCAN makes azides too stable beside N₂. So an azide can seem stable though the real one would release energy by giving off N₂.", "Without a U, the gap in r²SCAN+rVV10 of a compound with moments on an open d shell can be several times too narrow.", "r²SCAN+rVV10 can choose the wrong magnetic order, or give one to a crystal that really has none."], "caution": "The crystal's structure or ground state is in some doubt; see the notes after the results.", "values": {"mean_charges_e": {"Cu": 1.14, "C": 0.36, "N": -0.69, "H": 0.1}, "charges_of_unlike_sites_e": {"C1": -0.01, "C2": 0.52, "C3": -0.01, "C4": 0.53, "C5": 0.52, "C6": -0.01, "C7": 0.57, "C8": 0.52, "C9": 1.03, "C10": -0.01, "C11": 0.58, "C12": 0.0, "C13": 0.55, "C14": -0.01, "C15": 0.59, "N1": -1.31, "N2": -0.11, "N3": -0.24, "N4": -0.77, "N5": -0.18, "N6": -1.32, "N7": -0.33, "N8": -1.27, "N9": -0.14, "N10": -0.7, "N11": -1.27, "H1": 0.12, "H2": 0.11, "H3": 0.11, "H4": 0.11, "H5": 0.12, "H6": 0.11, "H7": 0.13, "H8": 0.08, "H9": 0.1, "H10": 0.08, "H11": 0.09}, "mean_basin_volumes_Å3": {"Cu": 9.9, "C": 9.9, "N": 13.9, "H": 6.0}}, "structure": {"cell": {"a": 8.086, "b": 10.216, "c": 11.188, "alpha": 109.49, "beta": 99.9, "gamma": 108.95}, "sites": [["Cu", "2i", -0.0045, 0.3942, 0.1252], ["C", "2i", 0.0438, 0.0557, 0.2408], ["C", "2i", 0.0473, 0.1545, 0.1795], ["C", "2i", 0.0859, 0.9746, 0.6944], ["C", "2i", 0.1779, 0.1956, 0.1082], ["C", "2i", 0.1983, 0.81, 0.7568], ["C", "2i", 0.2102, 0.9073, 0.6939], ["C", "2i", 0.2593, 0.498, 0.4834], ["C", "2i", 0.2773, 0.3476, -0.0023], ["C", "2i", 0.2947, 0.7081, 0.2808], ["C", "2i", 0.2992, 0.1278, 0.0799], ["C", "2i", 0.3382, 0.6694, 0.3926], ["C", "2i", 0.3998, 0.2843, 0.9653], ["C", "2i", 0.4111, 0.596, 0.5968], ["C", "2i", 0.4122, 0.1742, 0.0086], ["C", "2i", 0.491, 0.7671, 0.5064], ["N", "2i", 0.0721, 0.779, 0.8178], ["N", "2i", 0.0952, 0.2876, 0.6475], ["N", "2i", 0.137, 0.4092, 0.7276], ["N", "2i", 0.1664, 0.6083, 0.1629], ["N", "2i", 0.1648, 0.6872, 0.0893], ["N", "2i", 0.1708, 0.305, 0.0688], ["N", "2i", 0.1869, 0.5358, 0.8109], ["N", "2i", 0.2231, 0.5346, 0.3816], ["N", "2i", 0.2876, 0.8283, 0.1596], ["N", "2i", 0.3717, 0.8449, 0.2804], ["N", "2i", 0.4735, 0.2697, 0.3917], ["H", "2i", 0.091, 0.0519, 0.647], ["H", "2i", 0.1421, 0.0047, 0.2382], ["H", "2i", 0.1665, 0.3886, 0.475], ["H", "2i", 0.2897, 0.7529, 0.7592], ["H", "2i", 0.2619, 0.4342, 0.9669], ["H", "2i", 0.3172, 0.932, 0.6481], ["H", "2i", 0.3036, 0.04, 0.1126], ["H", "2i", 0.4398, 0.5663, 0.6804], ["H", "2i", 0.4164, 0.1235, 0.4849], ["H", "2i", 0.4831, 0.3203, 0.9067], ["H", "2i", 0.5089, 0.1248, 0.9849]], "relaxed_in": "r²SCAN+rVV10", "starting_structure": "a measured one from the Crystallography Open Database"}, "ground_state": {"method": "r²SCAN+rVV10", "program": "our DFT code", "energy_above_hull_meV_per_atom": 294, "magnetic_order": "ferromagnetic", "kind_of_order_is_decided_in_this_method": false}, "notes_on_the_results": {"notes": ["The basins leave out 3% of the cell, where the density is under 0.001 electrons per bohr³.", "The remaining notes are on the crystal's structure and ground state.", "The magnetic order is undecided, since the lowest states are too close to rank with confidence."]}, "run_times": {"this_property": ["Our DFT code, r²SCAN+rVV10 single point with Bader charges (76 atoms, 60 k-points, spin-polarised): 3.4 min on 16 vCPUs (Intel Xeon)."]}}